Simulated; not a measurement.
{"formula": "Rb2SnBr6", "space_group": "Fm-3m", "property": "relaxed structure and ground state", "method": {"name": "MS2", "program": "VASP 6.6.1", "in_general": "The crystal is relaxed with density functional theory in VASP, a plane-wave PAW code, using MS2, a meta-GGA functional, with spin. DFT starts from a learned potential's guess (PET-MAD or PET-OMat) where that lies near the starting structure, and from the starting structure too where the guess goes far. A few collinear magnetic orders are tried wherever a moment survives, and the relaxation keeps the starting symmetry unless such an order lowers it. All this is at 0 K, for perfectly ordered crystals, without zero-point energy, spin–orbit coupling, a Hubbard U or long-range dispersion forces. VASP gives the energies, forces and stresses, and our own optimiser moves the atoms and the cell, with the stress corrected for the finite cutoff. In our tests, runs on one structure settled in states up to 0.17 eV per atom apart, and volumes were up to 8% too small."}, "values": {"volume_Å3_per_atom": 34.79, "density_g_per_cm3": 4.08, "formation_energy_eV_per_atom": -1.282, "band_gap_eV": 1.86, "least_direct_gap_eV": 1.86, "magnetic_order": "none"}, "structure": {"cell": {"a": 10.779}, "sites": [["Rb", "8c", 0.25, 0.25, 0.25], ["Sn", "4a", 0, 0, 0], ["Br", "24e", 0.2426, 0, 0]], "relaxed_in": "MS2", "starting_structure": "a calculated one from the Materials Project", "before_relaxation": {"space_group": "Fm-3m", "cell": {"a": 10.782}, "sites": [["Rb", "8c", 0.25, 0.25, 0.25], ["Sn", "4a", 0, 0, 0], ["Br", "24e", 0.2432, 0, 0]]}}, "notes_on_the_results": {"notes": ["Relaxed Rb₂SnBr₆: space group Fm-3m, 9 atoms in the primitive cell, 34.79 Å³ per atom, 4.08 g/cm³", "Neighbours: Rb has 12 Br at 3.81 Å [RbBr₁₂ cuboctahedron]. Sn has 6 Br at 2.62 Å [SnBr₆ octahedron]. Br has 1 Sn at 2.62 Å and 4 Rb at 3.81 Å.", "Formation energy: −1.282 eV per atom, from bcc Rb (space group Im-3m), white Sn (space group I4_1/amd; MS2 puts this form 43 meV per atom lower than grey Sn) and solid Br₂ (space group Cmce).", "Magnetism: no moments survive from a start with parallel spins.", "Band gap (MS2): 1.86 eV, direct, at Γ."]}, "run_times": {"this_calculation": ["VASP, MS2 single point, 2 runs (9 atoms): 3.7 min (16 k-points, spin-polarised, light settings) and 3.7 min (4×4×4 k-mesh) on 4 vCPUs (AMD EPYC).", "The learned potential PET-OMat, finite-difference Hessian to precondition DFT's relaxation (9 atoms): 7 s on 4 vCPUs (AMD EPYC).", "VASP, MS2 relaxation (9 atoms, 16 k-points, 3 steps): 6.1 min on 4 vCPUs (AMD EPYC).", "VASP, MS2 single point with band energies (9 atoms, 3×3×3 k-mesh, bands at 22 k-points): 5.6 min on 4 vCPUs (AMD EPYC).", "Together these used 77 vCPU-minutes."]}}